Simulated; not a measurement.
{"formula": "Na3U2TiS6", "space_group": "C2/m", "property": "Bader charges", "method": {"name": "r²SCAN, with Bader's analysis of the density", "program": "our DFT code", "known_error": "In our tests on over 100 crystals, our DFT code's and VASP's mean charges of an element differed by 0.01 e in the median, and by about 0.3 e at most, in perchlorates, where our DFT code's match a calculation with all the electrons."}, "notes": ["A Bader charge is not an oxidation state: in a salt it's usually smaller, and in an alloy it also counts how the atoms share the space.", "Our own script averages the atoms' charges, and gives any maximum of the density on a bond between two like atoms of a non-metal or metalloid to those atoms.", "Electrons between the atoms, as in an electride, count as an atom's unless the density has a maximum there.", "The values leave out spin–orbit coupling.", "The remaining notes are on the crystal's structure and ground state.", "A partly filled 5f shell has several states in r²SCAN, and a calculation can end in one that is up to 0.1 eV per atom above the lowest, with another gap and another ranking of the magnetic orders.", "The ground state's moments on uranium are the spins alone, without the orbital moments that spin–orbit coupling brings. The real moments on uranium, and their order, may be quite different, or they may vanish.", "r²SCAN puts the filled 5f levels of uranium too high and the empty ones too low, which can close a gap, and then makes its magnetic order unreliable.", "Without a U, r²SCAN can turn an insulating sulfide or selenide with moments into a metal, as r²SCAN did GaV₄S₈ in our tests, though most such metals had no gap in HSE06 either.", "r²SCAN can give a metal moments that are too large, or that the real one lacks, and can choose the wrong order."], "caution": "The crystal's structure or ground state is in some doubt; see the notes after the results.", "structure": {"cell": {"a": 6.761, "b": 11.718, "c": 7.02, "beta": 108.73}, "sites": [["Na", "2a", 0, 0, 0], ["Na", "4g", 0, 0.3338, 0], ["U", "4h", 0, 0.1669, 0.5], ["Ti", "2d", 0, 0.5, 0.5], ["S", "4i", 0.258, 0, 0.7247], ["S", "8j", 0.2346, 0.3414, 0.7269]], "relaxed_in": "r²SCAN", "starting_structure": "a calculated one from the Alexandria database"}, "values": {"mean_charges_e": {"Na": 0.86, "U": 1.96, "Ti": 1.56, "S": -1.35}, "mean_basin_volumes_Å3": {"Na": 9.2, "U": 20.3, "Ti": 11.5, "S": 30.6}}, "ground_state": {"method": "r²SCAN", "program": "our DFT code", "energy_above_hull_meV_per_atom": 27, "magnetic_order": "ferromagnetic", "kind_of_order_is_decided_in_this_method": false}, "notes_on_the_results": {"notes": ["The remaining notes are on the crystal's structure and ground state.", "The magnetic order is undecided, since the lowest states are too close to rank with confidence."]}, "run_times": {"this_property": ["Our DFT code, r²SCAN single point with Bader charges (12 atoms, 8×8×8 k-mesh, spin-polarised): 2.7 min on 16 vCPUs (Intel Xeon)."]}}